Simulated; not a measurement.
{"defect": "interstitial H", "place": "6.6 Å from the electrode's outer plane at interface 1, in the monoclinic HfO₂", "stack": "monoclinic HfO₂(010) between TiN(001) electrodes with 7.5 more O per nm²", "series": ["Interstitial H, in a stack of monoclinic HfO₂(010) between TiN(001) electrodes with 7.5 more O per nm², by its depth"], "model": "The clean cell has 304 atoms and an area of 107 Å², with sides of 10.6 and 10.7 Å. It repeats the electrode and the oxide with no vacuum, so it's a shorted capacitor with two interfaces, whose outer planes of metal are 21.9 Å apart. The electrode is 5 atomic planes of rock-salt TiN(001). It's strained by +2.5% and −3.0% in the plane, to fit the oxide, which has r²SCAN's lattice. The oxide has 8 O atoms beyond its formula for each interface. From interface 1 to 2, its planes of 8 cations have 16, 16, 16, 16, 16, 16, 16 and 16 O atoms before, between and after them. The learned potential PET-MAD annealed its faces from 2200 K, with springs that kept the electrode whole and the layers from mixing. r²SCAN took the lowest of 3 such stacks, tried 14 local disturbances on it (none of the last round lowered it by over 0.06 eV), and relaxed its atoms and period. It is one model, and a real interface has many structures.", "method": "Plane-wave PAW DFT, with waves that fade out about a cutoff of 510 eV and end at 561, a shifted 2×2×1 k-mesh and 0.2 eV of Gaussian smearing, extrapolated to none. The meta-GGA r²SCAN and the screened hybrid HSE06 each relaxed all the atoms, and the meta-GGA LAK is a single point on r²SCAN's structures. Each functional's last run had a search for lower electronic states, and a free spin unless a note says otherwise. A hybrid gives the oxide the widest gap of these, and is the least suited to the metal. The learned potential PET-MAD relaxed 28 starts at this site. r²SCAN relaxed 3 of the resulting forms, and then the lowest with its ions moved as for a higher and a lower charge. HSE06 began from r²SCAN's lowest, from any near rival of another charge, and with those moves if a level lay near the Fermi level. Before r²SCAN's lowest form was chosen, another learned potential relaxed 64 distortions of the best so far, and r²SCAN relaxed 2 of the new forms that it gave. The lattice is the clean stack's. Every formation energy includes r²SCAN's step to a 4×4×1 mesh, which is −0.04 eV. The oxide's band edges are its bulk's in the same functional, lined up by the potential at its inner atoms. The cell is neutral, so any charge on the defect comes from the electrodes, whose Fermi level sets it. Every value is for this cell's 9.4 × 10¹³ defects per cm², with no correction to a lone defect. Inside the oxide that density favours smaller charges, lowers a positive defect's levels and raises a negative one's. No value has vibrations or temperature.", "known_errors": "Against 10 measured barriers for electrons, in stacks with stoichiometric interfaces, HSE06 was 1.34 eV off on average (42% of their size), mostly too low. That failed our check, as it did no better between like cases than predicting no change. Against 8 measured barriers for electrons, in stacks with oxidised interfaces, HSE06 was 0.80 eV off on average (25% of their size), mostly too low. That failed our check, as it did no better between like cases than predicting no change. A defect's shift of the barrier had the measured sign in 9 of 9 cases in HSE06, as a median over sites, though 7 of those medians were under 0.1 eV. No formation energy or size of a shift was checked. Where this model's barriers differ from a real gate's, a defect inside the oxide can take another charge there, and its energy differs by about its charge times that. In r²SCAN, doubling the cell's area (at one k-point) lowered the formation energies of charged defects inside the oxide by 0.07 to 0.21 eV in HfO₂ (four cases, averaging 3.5% of their mean size) and by 0.4 to 0.5 eV in SiO₂ (three, 23%). It moved two in amorphous Al₂O₃ by −0.1 and +0.7 eV, the second of which had rebuilt the small cell's glass, and two at an interface by up to 0.06 eV. A harder search, from other random starts, agreed within 0.02 eV in 22 of 23 sampled cases, and lowered one O vacancy in a glass by 1.4 eV (23%). Both used only PET-MAD. Further starts from another learned potential lowered 5 of 50 cases by over 0.1 eV, by a median of 0.4 eV (19%) and up to 4.8, and the method says whether this case had those. No search annealed, so a lower form can still be missed, above all in a glass.", "notes": ["Only places within 3 to 4 Å of one void were tried."], "conventions": "A formation energy exchanges atoms with H₂ molecules. Edges and peaks count from the Fermi level, and the near atoms' places from the defect, with z rising through the oxide from interface 1 to 2. The barrier runs from the Fermi level to the oxide's conduction edge, and HSE06's is for its own relaxed stack. The bands' shift fades towards a far electrode because the two are shorted. A peak is one in the density of Kohn–Sham states on the oxide's atoms near the defect, between −5 and +2.8 eV, and isn't a charge transition level. An orbital of both spins that lay wholly on those atoms would count as two states. The defect's charge state counts from the clean site, and is inferred from the count of electrons, the spin and the electrode's gain of Bader electrons, where those agree. Other charge states are given if they were found within 0.7 eV in r²SCAN, or 0.35 in HSE06. The electrode's gain is a tenth to four fifths of the charge, since the oxide's polarisation offsets part of it, and its outer layer can take part.", "formation_energy_eV": {"HSE06": 0.88, "LAK": 0.95, "r²SCAN": 0.81}, "inferred_charge_state": {"HSE06": "+1", "LAK": "+1", "r²SCAN": "+1"}, "electron_barrier_of_the_clean_interface_eV": {"HSE06": 2.16, "LAK": 2.04, "r²SCAN": 1.93}, "agreement_of_the_functionals": {"formation_energy": "the same sign in all, with a spread of 0.14 eV, or 16% of its mean size"}, "relaxed_structure": {"HSE06": {"bonds_angstrom": {"H305": {"O175": 0.97}}, "largest_move_of_a_host_atom_angstrom": {"within 5 Å": 0.2, "beyond": 0.1}, "near_atoms_angstrom": {"H305": [0.0, 0.0, 0.0], "O175": [0.56, -0.43, 0.65], "O163": [-1.98, -0.55, 0.04], "O167": [-0.76, 2.02, 0.44], "Hf183": [0.64, 1.26, 2.02], "Hf160": [1.66, -1.74, -0.78], "O152": [1.67, 0.01, -1.9], "Hf179": [-1.15, -1.65, 1.56], "Hf155": [-2.04, 1.19, -1.16], "O139": [-0.91, 0.05, -2.51], "O172": [1.88, 2.05, 0.49], "O187": [-1.04, 0.1, 2.64], "O166": [0.15, -2.92, 0.42], "O164": [3.24, -0.59, 0.07], "O145": [-0.63, 2.53, -2.04], "O148": [0.36, -2.56, -2.17], "Hf135": [0.6, 1.3, -3.16]}}, "r²SCAN": {"bonds_angstrom": {"H305": {"O175": 0.97}}, "largest_move_of_a_host_atom_angstrom": {"within 5 Å": 0.2, "beyond": 0.09}}}, "other_minima_without_the_electronic_search": {"r²SCAN": [{"eV_higher": 0.75, "bonded_to": "one Hf and one O"}, {"eV_higher": 0.85, "bonded_to": "three Hf"}]}, "electrons": {"HSE06": {"oxide_edges_nearest_the_defect_in_the_clean_stack_eV": {"valence": -3.52, "conduction": 2.16}, "those_edges_as_the_layer_of_defects_shifts_them_eV": {"valence": -3.82, "conduction": 1.86}, "peaks_that_it_adds_in_that_gap": "none found", "bader_electrons_gained_by_the_electrode": 0.38, "bader_charges": {"H305": 0.59, "O175": -1.32}, "their_changes_from_the_clean_stack": {"O175": 0.04}, "spin_on_the_near_atoms_muB": 0.0, "shift_of_the_oxide's_bands_eV_by_distance_from_that_interface": {"5 Å": -0.21, "9 Å": -0.31, "12 Å": -0.26, "15 Å": -0.19, "18 Å": -0.11}}, "LAK": {"oxide_edges_nearest_the_defect_in_the_clean_stack_eV": {"valence": -2.76, "conduction": 2.04}, "those_edges_as_the_layer_of_defects_shifts_them_eV": {"valence": -3.04, "conduction": 1.77}, "peaks_that_it_adds_in_that_gap": "none found", "bader_electrons_gained_by_the_electrode": 0.37, "bader_charges": {"H305": 0.58, "O175": -1.32}, "their_changes_from_the_clean_stack": {"O175": 0.05}, "spin_on_the_near_atoms_muB": 0.0, "shift_of_the_oxide's_bands_eV_by_distance_from_that_interface": {"5 Å": -0.18, "9 Å": -0.29, "12 Å": -0.25, "15 Å": -0.17, "18 Å": -0.09}}, "r²SCAN": {"oxide_edges_nearest_the_defect_in_the_clean_stack_eV": {"valence": -2.65, "conduction": 1.93}, "those_edges_as_the_layer_of_defects_shifts_them_eV": {"valence": -2.92, "conduction": 1.67}, "peaks_that_it_adds_in_that_gap": "none found", "bader_electrons_gained_by_the_electrode": 0.36, "bader_charges": {"H305": 0.58, "O175": -1.31}, "their_changes_from_the_clean_stack": {"O175": 0.03}, "spin_on_the_near_atoms_muB": 0.0, "shift_of_the_oxide's_bands_eV_by_distance_from_that_interface": {"5 Å": -0.18, "9 Å": -0.28, "12 Å": -0.24, "15 Å": -0.16, "18 Å": -0.09}}}, "run_times": ["search of the defect's forms with the learned potential PET-MAD (305 atoms): 447 s on 16 vCPUs (AMD EPYC).", "relaxation with r²SCAN (304 atoms): 142 s on 16 vCPUs (AMD EPYC).", "single point with r²SCAN, 4 runs (304 to 305 atoms): 328 to 2,448 s each on 32 vCPUs (AMD EPYC, AMD EPYC 9755).", "relaxation with r²SCAN, 7 runs (305 atoms): 967 to 1,521 s each on 32 vCPUs (AMD EPYC 9755).", "relaxations with a learned potential, and not DFT (305 atoms): 17 s on one shared H100.", "single point with HSE06, 2 runs (304 atoms): 528 to 545 s each on one H200.", "relaxation with HSE06 (304 atoms): 57 s on one H200.", "relaxation with HSE06 (305 atoms): 2,828 s on 60 vCPUs (Intel Xeon).", "single point with HSE06 (305 atoms): 411 s on one H100.", "single point with LAK, 2 runs (304 to 305 atoms): 719 to 2,241 s each on 32 vCPUs (AMD EPYC, Intel Xeon)."]}